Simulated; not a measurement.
{"formula": "CdV2O6", "space_group": "C2/m", "property": "point defect", "of": {"defect": "Si on V's site"}, "method": {"name": "r²SCAN supercell at one k-point, searched from several starting structures in PBEsol, relaxed in VASP, given its energies by single points in our DFT code, corrected for its size, and set against HSE06's band edges", "program": "VASP 6.6.1 for the supercells' structures, with our DFT code for their energies, our DFT code for the band edges and the permittivity, and pydefect 0.10.1 for the correction", "known_error": "Twenty-four acceptors' levels were 0.26 eV from measured ones on average, and mostly too deep; formation energies were 0.5 eV off for Schottky and Frenkel pairs, nearly all in halides, and a like calculation of neutral oxygen vacancies was 0.8 eV off. All those tests but the oxygen vacancies' had VASP's energies for the supercells, and not our DFT code's. The cells weren't relaxed again in our DFT code, which would usually change the energies only slightly. A capture's relaxation and emission peak are more sensitive to that."}, "notes": ["Charges from +3 to −1 were calculated, in a supercell of 72 atoms whose images lie 9.9 Å apart. There, at one mean-value k-point, away from Γ, VASP relaxed 17 defect structures with PBEsol, and then, with r²SCAN, the best at each charge that the defect held. A relaxation stops, often at its first step in the second functional, once it is predicted to gain under 4 meV more in the first or 8 meV in the second, and that gain is counted. One that runs out of steps may have up to 50 meV left. The size correction (after Kumagai and Oba) uses a static permittivity of 9 to 27 by axis.", "O₂ is taken as no richer than at 1000 K and 1 bar, and all else is at 0 K.", "This Si has no valence electron left to give once the defect's charge is −1, so at +1 the further holes are on the host's atoms. Only the nearest neighbours are listed, so longer bonds may be left out. In such a compound of V, HSE06's gap may be too wide as well as too narrow, and the levels' depths err with it. The edges' error also passes into the formation energies of charged states, and of those with a shallow or localised carrier.", "The remaining notes are on the crystal's structure and ground state.", "In our tests on thirteen oxides of pentavalent V, the gap in r²SCAN was from 13% narrower than the measured one to 30% wider, and more often wider."], "caution": "Some of these results are doubtful; see the notes after them.", "values": {"host_band_gap_eV": 3.69, "stable_charges": [2, 1, -1], "transition_levels": [{"charges": "+2/+1", "above_valence_band_eV": 0.75, "below_conduction_band_eV": 2.94}, {"charges": "+1/-1", "above_valence_band_eV": 1.4, "below_conduction_band_eV": 2.28}], "formation_energy_with_fermi_level_at_valence_band_top_eV": {"+2": 0.42, "+1": null, "0": 2.68, "-1": 3.98}, "formation_energy_with_fermi_level_in_mid_gap_eV": 2.13, "growth_for_these_energies": {"favours_the_defect": "most", "chemical_potentials_from_elements_at_0_K_eV": {"Si": -6.86, "V": -6.02}, "in_equilibrium_with": ["O₂ gas at 1000 K and 1 bar", "solid Cd₂V₂O₇ from the Materials Project", "solid SiO₂ from the Materials Project"]}, "unpaired_electrons": {"+2": 1, "+1": null, "-1": 0}, "capture_of_a_carrier": {"charge_before": 0, "captures": "electron", "zero_phonon_line_eV": 2.39, "relaxation_energy_eV": 0.99, "mean_phonon_energy_meV": 60, "huang_rhys_factor": null, "classical_barrier_to_nonradiative_capture_eV": null, "emission_peak_if_radiative_eV": 1.4, "emission_width_at_300_K_eV": 0.64}}, "structure": {"cell": {"a": 9.403, "b": 3.538, "c": 6.979, "beta": 112.48}, "sites": [["Cd", "2a", 0, 0, 0], ["V", "4i", 0.1863, 0, 0.6398], ["O", "4i", 0.0298, 0, 0.6976], ["O", "4i", 0.3051, 0, 0.4361], ["O", "4i", 0.3338, 0, 0.8706]], "relaxed_in": "r²SCAN", "starting_structure": "a measured one from the Crystallography Open Database"}, "ground_state": {"method": "r²SCAN", "program": "our DFT code", "energy_above_hull_meV_per_atom": 0, "magnetic_order": "none"}, "notes_on_the_results": {"notes": ["Aligned by the mean electrostatic potential, HSE06's valence-band top lies 0.65 eV below r²SCAN's, and its conduction-band bottom 0.52 eV above r²SCAN's, whose gap is 2.52 eV with the supercell's settings. Unless it is said below, a deep level stays put while those edges move, so its depth changes by that edge's shift.", "The formation energies and levels are from single points in our DFT code with r²SCAN, at the same k-point, on the structures that VASP relaxed: the perfect cell's and the defect's at charges of +3, +2, +1, 0 and −1. The elements' energies are our DFT code's too, as the chemical potentials are. The structures, the spins, the orbitals that decide which states count and the relaxation that follows a capture are VASP's. So are r²SCAN's own gap and band edges above, and the energy by which the perfect crystal traps a carrier, which therefore compares only roughly with the energies here.", "The level (+1/−1) takes more than one electron at once (negative U), and there the charge 0 lies 0.11 eV higher.", "At a charge of −1, it has 5 O at 1.64 to 1.86 Å, where V had 4 O at 1.67 to 1.86 Å. At a charge of +1, it has 6 O at 1.71 to 1.85 Å, where V had 4 O at 1.67 to 1.86 Å, and lies 0.5 Å off the site, and one O atom has moved 0.9 Å off its site, and two O have formed a bond of 1.53 Å. At a charge of +2, with one unpaired electron and 74% of the atoms' spin on two O, it has 6 O at 1.69 to 1.95 Å, where V had 4 O at 1.67 to 1.86 Å, and lies 0.6 Å off the site, and one O atom has moved 1.0 Å off its site, and two O have formed a bond of 1.40 Å.", "At a charge of 0 the defect can capture an electron from the conduction-band bottom, which frees 2.39 eV. The atoms then move, by 2.9 amu^½ Å in mass-weighted distance, and give 0.99 eV to phonons, so the emission peaks at 1.40 eV. Of that relaxation, 0.25 eV is the correction for the cell's size, mostly for the ions' polarisation beyond it. The motion and its forces are only those within the cell. By the forces that set off that motion, the phonons' mean energy is 60 meV. That makes the band 0.58 eV wide at half its height in the cold, and 0.64 eV at 300 K. The classical barrier to capture and the Huang–Rhys factor are too sensitive to the small forces that were left on the initial structure to be given. Any error in HSE06's gap passes into these energies. This capture is at the level (0/−1), 1.30 eV above the valence-band top and 2.39 eV below the conduction-band bottom. That isn't among the levels above, since the state at a charge of 0 misses being stable by 0.11 eV where it comes nearest. In that state, with one unpaired electron and 74% of the atoms' spin on one O, it has 5 O at 1.62 to 1.77 Å, where V had 4 O at 1.67 to 1.86 Å, and lies 0.3 Å off the site. Stiff modes rule the phonons' mean energy, so a Huang–Rhys factor made from it would be a lower bound. The electron is taken from its band's edge, though by this method it first traps itself in this crystal, by 0.32 eV, which would lower the zero-phonon line by as much. In our tests in GaN, this method's emission peaks were 0.15 to 0.9 eV too low.", "Another form of this crystal is 1 meV per atom lower, so this one may be unstable to a distortion that this supercell can't hold.", "With two or more holes, this defect may have a lower structure than the search found, since two O atoms can then bond, and not every pair was tried. So the values that this is likeliest to change aren't given, and the others are for the structures that were found."]}, "run_times": {"this_property": ["Our DFT code, r²SCAN single point (9 atoms, 100 k-points): 6 s on 4 vCPUs (Intel Xeon 6975P-C).", "Our DFT code, HSE06 single point with band energies (9 atoms, 100 k-points, bands at 6 k-points): 36 s on 16 vCPUs (AMD EPYC).", "Our DFT code, r²SCAN single point with band energies (9 atoms, 225 k-points, bands at 4 k-points): 15 s on 4 vCPUs (Intel Xeon Platinum 8259CL).", "Our DFT code, r²SCAN DFPT Γ-point phonons, permittivity and Born charges with their ground state (9 atoms, 144 k-points, further k-points of its own for the field's response): 14 s on 16 vCPUs (AMD EPYC).", "pydefect, finite-size charge corrections, 20 runs: 2 to 3 s each on 4 vCPUs (AMD EPYC), summing to 46 s.", "Our DFT code, r²SCAN single point, 6 runs (72 atoms, 1 k-point): from 25 s (charged cell) to 1.9 min (spin-polarised) on 4 vCPUs (Intel Xeon), summing to 5.6 min.", "Its runs, timed or not, include those on the perfect crystal, and any on an element, but not those behind its hull of competing phases."]}}